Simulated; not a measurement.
{"formula": "MoSe2", "space_group": "P6_3/mmc", "property": "a dopant's or impurity's charge states, levels and formation energy", "of": {"defect": "interstitial Li"}, "series": ["Guests between the atoms in MoSe2 (P6_3/mmc)", "Li between the atoms in different crystals"], "results": {"r²SCAN+rVV10": {"method": {"name": "r²SCAN+rVV10 supercell at one k-point, searched from several starting structures in PBEsol, corrected for its size, and set against HSE06's band edges, with the energies of the states that are stable or nearly so from a larger supercell of 114 atoms at four k-points", "program": "VASP 6.6.1 for the supercells and the alignment of the band edges, and our DFT code for the host's permittivities, gap in HSE06 and competing phases, with our own scripts for the search, the relaxations and the size correction", "known_error": "As it's run here, against 10 measured levels of interstitials (all in Si or Ge), this method was 0.08 eV off on average, or 7% of the gap (18% at worst), where guessing mid-gap is 27% off. Any that it didn't find in the gap (2) count as at its edge. That passed our mark. The tests of the method as it's run here weren't blind: the calculation, and our rules for which values count, were refined after results on those cases had been seen, though nothing was fitted to them. Formation energies were checked only for 8 interstitial 3d metals in Si, and were 0.43 eV (16%) from measured ones on average, and mostly too low.", "formation_energies": "They are VASP's, all lowered by 0.01 eV, which is our DFT code's difference from it on single points at a charge of +1, each with its own elements. That is because VASP's PAW files here are lighter."}, "values": {"host_band_gap_in_HSE06_eV": 1.39, "stable_charges": [1, 0], "transition_levels": [{"charges": "+1/0", "rests_on": "a hydrogen-like model with r²SCAN's band mass", "above_valence_band_eV": 1.34, "below_conduction_band_eV": 0.05, "kind": "shallow donor"}], "formation_energy_with_fermi_level_at_valence_band_top_eV": {"+1": 0.04, "0": 1.38}, "formation_energy_with_fermi_level_in_mid_gap_eV": 0.74, "growth_for_these_energies": {"favours_the_defect": "most", "chemical_potentials_from_elements_at_0_K_eV": {"Li": -1.62}, "in_equilibrium_with": ["solid Li₇Mo₁₂Se₁₆ from the Materials Project", "solid Li₂Se from the Materials Project"]}}, "bader_charges": {"method": "Bader's partition of r²SCAN+rVV10's density in our DFT code, on VASP's structures and spins, in units of e. They are usually much smaller than formal charges.", "by_the_cell's_charge": {"+1": {"guest": 0.89, "nearest_neighbours": [{"element": "Se", "count": 6, "mean_charge": -0.65, "in_the_perfect_crystal": -0.53}]}}}, "second_code": {"method": "Our DFT code repeated the stable states in r²SCAN+rVV10 as single points on VASP's structures and spins, with its own PAW files and its own energies of the elements. It then searched each for a lower electronic state, with the spin free and the atoms held. The structures, the band edges, any change in a larger supercell and any hydrogen-like estimate are taken from the first calculation, so those aren't checked.", "formation_energy_from_the_elements_in_mid_gap": {"VASP_eV": -0.87, "dft_eV": -0.88, "difference_as_percent": -1.7}, "search_by_charge": {"+1": "It found no state more than 0.05 eV lower."}}}, "HSE06": {"method": {"name": "HSE06 supercell at one k-point, with the atoms relaxed from where r²SCAN+rVV10 left them after a search in PBEsol, and corrected for its size, with r²SCAN+rVV10's changes of energy in a larger supercell of 114 atoms at four k-points", "program": "Our DFT code, after the semilocal runs in VASP 6.6.1, with our own scripts for the search, the relaxations and the size correction", "known_error": "As it's run here, against 9 measured levels of interstitials (all in Si or Ge), this method was 0.13 eV off on average, or 12% of the gap (28% at worst), where guessing mid-gap is 26% off. Any that it didn't find in the gap (2) count as at its edge. That missed our pass mark, since it lacked over a fifth of the levels. It gave no value for 1 more. The tests of the method as it's run here weren't blind: the calculation, and our rules for which values count, were refined after results on those cases had been seen, though nothing was fitted to them."}, "values": {"host_band_gap_eV": 1.41, "stable_charges": [1, 0], "transition_levels": [{"charges": "+1/0", "rests_on": "a hydrogen-like model with r²SCAN's band mass", "above_valence_band_eV": 1.36, "below_conduction_band_eV": 0.05, "kind": "shallow donor"}]}}, "DD-RSH-CAM": {"method": {"name": "DD-RSH-CAM supercell at one k-point, with the atoms relaxed from where r²SCAN+rVV10 left them after a search in PBEsol, and corrected for its size, with r²SCAN+rVV10's changes of energy in a larger supercell of 114 atoms at four k-points", "program": "Our DFT code, after the semilocal runs in VASP 6.6.1, with our own scripts for the search, the relaxations and the size correction", "known_error": "As it's run here, against 9 measured levels of interstitials (all in Si or Ge), this method was 0.23 eV off on average, or 20% of the gap (54% at worst), and mostly too high, where guessing mid-gap is 26% off. Any that it didn't find in the gap (2) count as at its edge. That missed our pass mark, since it lacked over a fifth of the levels. It gave no value for 1 more. The tests of the method as it's run here weren't blind: the calculation, and our rules for which values count, were refined after results on those cases had been seen, though nothing was fitted to them."}, "values": {"host_band_gap_eV": 1.38, "stable_charges": [1, 0], "transition_levels": [{"charges": "+1/0", "rests_on": "a hydrogen-like model with r²SCAN's band mass", "above_valence_band_eV": 1.33, "below_conduction_band_eV": 0.05, "kind": "shallow donor"}]}}}, "agreement": "The functionals r²SCAN+rVV10, HSE06 and DD-RSH-CAM agree that this defect can turn positive (a donor level), and that it is stable at a charge of +1 and 0. A level counts here however deep it is, and needn't dope the crystal. The one level that can be compared is (+1/0): r²SCAN+rVV10, HSE06 and DD-RSH-CAM make it shallow by the same hydrogen-like model, and differ by under 1% of the gap. These results aren't independent: the hybrids start from r²SCAN+rVV10's structures and spins, or from each other's, and try no other charge, and r²SCAN+rVV10 takes HSE06's band edges.", "formation_energy_from_the_elements_in_mid_gap": {"about": "The guest comes from its element at 0 K, and any atom that it replaces returns to its own, so no compound limits their chemical potentials. The Fermi level is in the middle of HSE06's gap, and each method has its own lowest charge there. The elements have r²SCAN's structures and magnetic orders in each method, but for weak moments and moves worth under 0.05 eV, and any change that r²SCAN found in a larger supercell is added in each. Unless it's noted otherwise, the r²SCAN and rev-vdW-DF2 values are VASP's, shifted by our DFT code's difference from it on single points in r²SCAN. The HSE06 value comes from the same code and supercells as its levels, with no dispersion forces. The rev-vdW-DF2 value comes from single points in VASP on r²SCAN's structures and spins, at each charge within 0.5 eV of the lowest in r²SCAN. HSE06's and rev-vdW-DF2's formation energies haven't been checked against measurements.", "r²SCAN+rVV10": {"program": "VASP, shifted towards our DFT code", "charge": 1, "energy_eV": -0.88}, "HSE06": {"program": "our DFT code", "charge": 1, "energy_eV": -0.73, "by_charge_with_fermi_level_at_valence_band_top_eV": {"+1": -1.44}}, "rev-vdW-DF2": {"program": "VASP, shifted towards our DFT code", "charge": 1, "energy_eV": -0.76}, "agreement": {"on_the_sign": "they agree", "spread_eV": 0.15, "spread_as_percent_of_the_mean_size": 19}}, "explaining_quantities": {"about": "These are for the first supercell, and the charges that came out stable, except those whose energy is only an estimate. Each functional relaxes from the last one's structure, and stops once it's predicted to gain under 8 meV more (16 in r²SCAN, after its first step), so distances may be a few hundredths of an Å off its own minimum, or still the last one's. One k-point can split bonds that should be equal, by as much as 6% for a soft centre in a narrow gap, and so a splitting of that size doesn't show a real distortion. A guest's move off its site may be false too. Orbitals are Kohn–Sham ones at the supercell's one k-point, which misses the band edges, and count from that functional's own valence-band top with no correction for the cell's charge, so they aren't transition levels. The nearest atoms needn't all be bonded.", "host_band_edges_on_r²SCAN+rVV10's_structure_with_the_mean_potentials_aligned": {"r²SCAN+rVV10": {"valence_band_top_eV": 0.0, "conduction_band_bottom_eV": 0.98}, "HSE06": {"valence_band_top_eV": -0.24, "conduction_band_bottom_eV": 1.15}}, "host_static_permittivity_in_r²SCAN_principal_values": [6.8, 16.4, 16.4], "r²SCAN+rVV10": {"moments_and_shares": "within VASP's atomic spheres", "by_charge": {"+1": {"no_atom_moved_in_this_functional": true, "nearest_atoms_Å": {"Se": [2.54, 2.55, 2.57, 2.57, 2.58, 2.59]}, "largest_move_of_a_host_atom_Å": 0.08, "the_cell's_moment_μB": 0, "highest_filled_orbital": {"eV": -0.23, "percent_on_the_guest": 0}, "lowest_empty_orbital": {"eV": 1.23, "percent_on_the_guest": 0}}}}, "HSE06": {"moments_and_shares": "Hirshfeld's and Voronoi's, in our DFT code", "by_charge": {"+1": {"no_atom_moved_in_this_functional": true, "nearest_atoms_Å": {"Se": [2.56, 2.56, 2.58, 2.58, 2.6, 2.6]}, "largest_move_of_a_host_atom_Å": 0.08, "the_cell's_moment_μB": 0, "highest_filled_orbital": {"eV": -0.25, "percent_on_the_guest": 0}, "lowest_empty_orbital": {"eV": 1.68, "percent_on_the_guest": 2}}}}, "DD-RSH-CAM": {"moments_and_shares": "Hirshfeld's and Voronoi's, in our DFT code", "by_charge": {"+1": {"no_atom_moved_in_this_functional": true, "nearest_atoms_Å": {"Se": [2.56, 2.56, 2.58, 2.58, 2.6, 2.6]}, "largest_move_of_a_host_atom_Å": 0.08, "the_cell's_moment_μB": 0, "highest_filled_orbital": {"eV": -0.24, "percent_on_the_guest": 0}, "lowest_empty_orbital": {"eV": 1.66, "percent_on_the_guest": 2}}}}}, "structure": {"host": {"relaxed_in": "r²SCAN+rVV10", "relaxed_by": "our DFT code", "cell": {"a": 3.305, "c": 13.093}, "sites": [["Mo", "2c", "1/3", "2/3", 0.25], ["Se", "4f", "1/3", "2/3", 0.6234]], "starting_structure": "a calculated one from the Materials Project"}, "defect_in_r²SCAN+rVV10": {"supercell_vectors_Å": [[9.916, 0.0, 0.0], [4.958, 8.588, 0.0], [0.0, 0.0, 13.093]], "the_16_nearest_atoms_from_the_guest_by_charge_Å": {"+1": [["Se", 0.02, -1.92, 1.67], ["Se", -1.65, 0.99, 1.67], ["Se", -1.66, -0.95, -1.71], ["Se", 1.69, 0.99, 1.67], ["Se", 1.69, -0.96, -1.71], ["Se", 0.02, 1.94, -1.71], ["Mo", -1.64, -0.94, 3.31], ["Mo", 1.67, -0.94, 3.31], ["Mo", 0.01, 1.93, 3.31], ["Mo", 0.02, -1.9, -3.35], ["Mo", -1.64, 0.97, -3.35], ["Mo", 1.68, 0.97, -3.35], ["Se", -3.29, -1.89, 1.64], ["Se", 3.33, -1.89, 1.64], ["Se", -3.29, 1.92, -1.68], ["Se", 0.01, -3.81, -1.69]]}}}, "notes": {"on all the methods": ["Charges from +1 to −1 were calculated, in a supercell of 54 atoms whose images lie 9.9 Å apart. There, at one mean-value k-point, away from Γ, VASP relaxed 33 defect structures with PBEsol, and then, with r²SCAN+rVV10, the best at each charge that the defect held. A relaxation stops, often at its first step in the second functional, once it is predicted to gain under 4 meV more in the first or 8 meV in the second (16 after its first step), and that gain is counted. One that runs out of steps may have up to 50 meV left. The size correction (after Kumagai and Oba) uses a static permittivity of 6.8 to 16.4 by axis. That correction takes the crystal as uniform, and served for the search's comparisons of sites, structures and spins in PBEsol and r²SCAN+rVV10, and for relaxation energies. For the formation energies and levels it was then replaced, in each functional and supercell, by a like correction for a Gaussian charge in a stack of dielectric slabs, one for each layer, with 0.6 Å of vacuum between them and the same overall permittivities. That includes a dipole across the nearest gap between layers, whose size was matched to the far atoms' potentials. None of the tests against measurements used the slabs. Of the structures in PBEsol, 24 began from random places, at a charge of +1. An earlier best structure at each such charge was also relaxed further in PBEsol, towards a tolerance of 0.2 meV. Where PBEsol left other forms near the best there, the lowest few were relaxed in r²SCAN+rVV10 too. That stage found no clearly lower state that is counted. Since the first supercell's size can decide between close structures, one more of them, at a charge of +1, was relaxed in r²SCAN+rVV10 in a larger one too. No clearly lower state came of that.", "Each layer's mean position in its plane was held, since in a supercell one defect can make whole layers slide, as it couldn't in a large crystal.", "Only its likeliest places and some random ones were calculated, so a lower one may have been missed.", "A guest that takes a host atom's site, and leaves that atom between the others, can count as this defect too, but the search often misses such forms. The values aren't compared with those of the two as separate defects, which may cost less.", "Only the nearest neighbours are listed, so longer bonds may be left out.", "Every value leaves out spin–orbit coupling, which in r²SCAN+rVV10 hardly changes the host's gap.", "The host was relaxed with its symmetry kept. On a coarser k-mesh that both codes took, VASP's gap with the supercell's PAW files differs from our DFT code's in HSE06 by −0.001 eV (−0.1%), and in DD-RSH-CAM by +0.014 eV (+1.0%).", "DD-RSH-CAM's share of exact exchange comes from the electronic permittivity in r²SCAN, and wasn't made self-consistent. Fitted to the screening in the random-phase approximation on r²SCAN's bands, its inverse range is 1.35 Å⁻¹.", "The search can still miss a lower structure. In 91 settled defects of a random sample, twelve further random starting structures at each charge that they held lowered the least energy at some Fermi level by over 0.1 eV in 11, in r²SCAN's first supercell. The median of those falls was 0.4 eV (17% of the gap), and the largest 1.9 eV. Counting unstable charges too, 27 of 424 states fell by over 0.1 eV. This record's search had one more round than was tested there, and how often that still misses a structure wasn't measured.", "To scale any error here, 0.1 eV is 7.2% of this crystal's gap in HSE06. The tests and other runs of ours that the methods' notes cite mostly used earlier builds of the programs."], "on r²SCAN+rVV10": ["Aligned by the mean electrostatic potential, HSE06's valence-band top lies 0.24 eV below r²SCAN+rVV10's, and its conduction-band bottom 0.18 eV above r²SCAN+rVV10's, whose gap is 0.98 eV with the supercell's settings. Unless it is said below, a deep level stays put while those edges move, so its depth changes by that edge's shift.", "With r²SCAN+rVV10, VASP also relaxed the states that are stable or nearly so in a larger supercell, of 114 atoms whose images lie 14.4 Å apart, and corrected them likewise. That changed their energies by 0.00 eV at +1. In that cell they and the perfect crystal were last relaxed with four k-points in place of one, which by itself changed their energies by up to 0.01 eV. The results include those changes, while the structures are the first cell's. Any other charge takes the change of the nearest one that was repeated. Counting from the valence-band top, the first cell alone gave (+1/0) shallow, about 0.054 eV from the conduction-band bottom by a hydrogen-like model.", "The level (+1/0) is shallow: no deeper state of its electron was found by a search that began in PBEsol, and a hydrogen-like model with a calculated band mass of 0.59 free-electron masses binds it by roughly 0.054 eV.", "At a charge of +1, it has 6 Se at 2.54 to 2.59 Å.", "From its element at 0 K, whatever else that would form, it costs 1.62 eV less.", "The chemical potentials rest on energies at 0 K in r²SCAN+rVV10, by our DFT code, of the elements, the host and any competing phases, each relaxed within its symmetry and searched for lower magnetic states in small cells. Those phases were picked from lists of known and predicted crystals by earlier calculations and learned potentials' estimates, so one may have been missed. Unmeasured cells that seem to be only the host with a little of the guest weren't counted.", "The potentials depend on a compound of which our lists have no measured structure. If it isn't really so stable, the defect would usually cost less."], "on HSE06": ["Our DFT code then relaxed the perfect cell and two of the defect's structures in HSE06, on the same lattice but without dispersion forces. The perfect cell's atoms moved by up to 0.02 Å, which gained 0.16 eV, and the defect's structures were given the same moves beforehand. The valence-band top and the gap of 1.41 eV are HSE06's by our DFT code for the crystal's own cell, whose atoms were relaxed likewise, but on a k-mesh and with its symmetry kept. That widened the gap by 0.02 eV.", "At each structure's end our DFT code searched for a lower electronic state, with the net spin free. The atoms were held in that search, so it can miss a state that is lower only once they have moved. For the states that count it found none more than 0.03 eV lower.", "With r²SCAN+rVV10, VASP also relaxed the states that are stable or nearly so in a larger supercell, of 114 atoms whose images lie 14.4 Å apart, and corrected them likewise. That changed their energies by 0.00 eV at +1. In that cell they and the perfect crystal were last relaxed with four k-points in place of one, which by itself changed their energies by up to 0.01 eV. HSE06 wasn't run in that cell, and its energies at those charges are given the same changes. Any other charge takes the change of the nearest one that was repeated.", "As the Fermi level rises through the gap, the defect's charge goes from +1 to 0. (+1/0) is shallow: no deeper state of its electron was found, and a hydrogen-like model with a calculated band mass of 0.59 free-electron masses binds it by roughly 0.054 eV. No negative state was found to be stable in the gap.", "Counting from the valence-band top, the study from r²SCAN+rVV10's energies, in HSE06's gap of 1.39 eV on r²SCAN's structure, has (+1/0) shallow, about 0.054 eV from the conduction-band bottom by a hydrogen-like model.", "At a charge of +1, it has 6 Se at 2.56 to 2.60 Å.", "The defect's own relaxation in HSE06 gained 0.00 eV at +1 and 0.01 eV at 0.", "A shallow level's depth isn't the hybrid's own, since the model takes the mass and permittivity that the study in r²SCAN used."], "on DD-RSH-CAM": ["Our DFT code then relaxed the perfect cell and two of the defect's structures in DD-RSH-CAM, on the same lattice but without dispersion forces. The perfect cell's atoms moved by up to 0.02 Å, which gained 0.14 eV, and the defect's structures were given the same moves beforehand. The valence-band top and the gap of 1.38 eV are DD-RSH-CAM's by our DFT code for the crystal's own cell, whose atoms were relaxed likewise, but on a k-mesh and with its symmetry kept. That widened the gap by 0.02 eV. DD-RSH-CAM's share of exact exchange falls from 100% at short range to 8% at long range, which is the inverse of the crystal's electronic permittivity, and is half way between at 0.4 Å. Where a band edge is made of d levels whose shell isn't full, DD-RSH-CAM's gap can be far too wide: by 1 to 3 eV in the monoxides from MnO to NiO (Liu et al., 2020, J. Phys.: Condens. Matter 32, 015502). In our tests it is 0.7 eV too wide in TiO₂, whose shell is empty, and in LiCoO₂, whose cobalt has no moment, it is 6.5 eV where HSE06 gives 4.2.", "At each structure's end our DFT code searched for a lower electronic state, with the net spin free. The atoms were held in that search, so it can miss a state that is lower only once they have moved. For the states that count it found none more than 0.03 eV lower.", "With r²SCAN+rVV10, VASP also relaxed the states that are stable or nearly so in a larger supercell, of 114 atoms whose images lie 14.4 Å apart, and corrected them likewise. That changed their energies by 0.00 eV at +1. In that cell they and the perfect crystal were last relaxed with four k-points in place of one, which by itself changed their energies by up to 0.01 eV. DD-RSH-CAM wasn't run in that cell, and its energies at those charges are given the same changes. Any other charge takes the change of the nearest one that was repeated.", "As the Fermi level rises through the gap, the defect's charge goes from +1 to 0. (+1/0) is shallow: no deeper state of its electron was found, and a hydrogen-like model with a calculated band mass of 0.59 free-electron masses binds it by roughly 0.054 eV. No negative state was found to be stable in the gap.", "Counting from the valence-band top, the study from r²SCAN+rVV10's energies, in HSE06's gap of 1.4 eV, has (+1/0) shallow, about 0.054 eV from the conduction-band bottom by a hydrogen-like model.", "At a charge of +1, it has 6 Se at 2.56 to 2.60 Å.", "The defect's own relaxation in DD-RSH-CAM gained 0.00 eV at +1 and 0.01 eV at 0.", "A shallow level's depth isn't the hybrid's own, since the model takes the mass and permittivity that the study in r²SCAN used."]}, "run_times": ["HSE06 single point, with a search for lower states, in our DFT code (54 atoms): 751 s on 8 vCPUs (Intel Xeon).", "HSE06 relaxation, with a search for lower states, in our DFT code, 3 runs (54 to 55 atoms): 431 to 9,744 s each on 8 vCPUs (AMD EPYC, Intel Xeon).", "HSE06 band edges of the host in our DFT code (6 atoms): 7 s on 16 vCPUs (AMD EPYC).", "HSE06 relaxation of the host's own cell in our DFT code (6 atoms): 10 s on 8 vCPUs (AMD EPYC).", "HSE06 band edges of the host in our DFT code (6 atoms): 25 s on 8 vCPUs (Intel Xeon).", "DD-RSH-CAM single point, with a search for lower states, in our DFT code (54 atoms): 1,008 s on 8 vCPUs (Intel Xeon).", "DD-RSH-CAM relaxation, with a search for lower states, in our DFT code, 3 runs (54 to 55 atoms): 394 to 2,684 s each on 8 vCPUs (AMD EPYC, Intel Xeon).", "DD-RSH-CAM band edges of the host in our DFT code (6 atoms): 7 s on 16 vCPUs (AMD EPYC).", "DD-RSH-CAM relaxation of the host's own cell in our DFT code (6 atoms): 13 s on 8 vCPUs (AMD EPYC).", "DD-RSH-CAM band edges of the host in our DFT code (6 atoms): 30 s on 8 vCPUs (Intel Xeon).", "HSE06 single point of a reference in our DFT code (1 atoms): 7 s on 8 vCPUs (AMD EPYC).", "r²SCAN+rVV10 single point, with a search for lower states, in our DFT code, 2 runs (54 to 55 atoms): 200 to 248 s each on 8 vCPUs (Intel Xeon).", "r²SCAN+rVV10 single point of a reference in our DFT code (1 atoms): 7 s on 8 vCPUs (Intel Xeon)."]}